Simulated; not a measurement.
{"material": "amorphous ZrO₂", "defect": "Zn in place of Zr", "method": "These results are calculated by density functional theory, in the hybrid HSE06 unless a key names another functional. The film is modelled by 6 periodic cells, with no surface, which were chosen from 12 for a low energy and a wide gap. First the learned potential PET-MAD-S 1.6 quenched them from the melt at about 70 K/ps, with springs to keep hot anions from pairing. r²SCAN then aged each by keeping whichever of over 100 local disturbances lowered it, and r²SCAN+rVV10 relaxed it to zero stress. Plain r²SCAN then relaxed its atoms once more. Each site is a random Zr atom of a cell. The film only relaxes about the defect, and isn't melted or annealed with it, so an impurity that was there during growth may be bonded otherwise. Our plane-wave PAW DFT code relaxed each charge at fixed volume and spin, first in r²SCAN (500 eV) from distorted starts and from the neighbouring charges' structures, and then in HSE06 (450 eV) from the best of those, at Γ. Spin–orbit coupling and zero-point motion are left out. Charged cells have Kumagai and Oba's correction, and vertical levels that of Gake et al., both in our own code, with the film's dielectric constants from perturbation theory in r²SCAN, at Γ in one to three of its cells.", "known_error": "In our tests, mostly on vacancies, H and main-group guests in oxides and nitrides, a site's thermodynamic level in HSE06 moved by 0.05 eV in VASP at the same structures (root mean square), by 0.2 in a cell four times as large, and by 0.2 with 60% more starts, which moved a mean of six sites by 0.1. Most hardly moved, and a few by 1 eV or more. Those starts moved HSE06's vertical levels by 0.4 eV, and formation energies in both HSE06 and r²SCAN by 0.2, apart from two sites in Si₃N₄. Where we compared them, HSE06's gaps of such cells lay from about 1.5 eV under measured ones (SiO₂ and AlN) to about 1 over (Nb₂O₅), so whether a level near an edge is in a real film's gap isn't settled.", "check_against_measurements": "In HSE06, eleven vertical levels in amorphous oxides were 0.9 eV from measured absorption, photoemission and detrapping energies (root mean square), which misses our bar of 0.6, though an absorption also has the attraction that these leave out. The error in a change was 1.2 eV, against 2.1 for predicting none. HSE06's thermodynamic levels in two silicate glasses failed against redox potentials in melts: under 80% of pairs were in order, and changes were worse than predicting none. A melt compensates each charge and these cells don't, and the errors follow the defect's charge, by about 1 eV for each unit.", "definitions": "A level is the Fermi level at which two relaxed charges are equal in energy, whatever barrier lies between them. A vertical level keeps the atoms of its first charge, and has no attraction between electron and hole. Each method's edges are its own highest filled and lowest empty levels of the same cell with nothing added. They can be tail states, and they and the film's own traps can lie on the miscoordinated atoms that a fast quench leaves. U is the level at which a charge gains an electron less that at which it loses one. It is given only at sites where every carrier is on or beside the defect, and the spin on the Zn changes in both steps with no bond between anions made or broken, so its mean needn't be the difference of the mean levels. A carrier counts as spread if under about half of it lies in a sphere of 15 atoms' volume. So small a cell can't hold a shallow, hydrogen-like state. A state with no unpaired electron is spin-restricted. Each method has its own state of each charge, which is the lowest that it found, except that one with a spread carrier has to be 0.7 eV lower to count, and one with a carrier trapped elsewhere 0.5 eV. Charges that weren't tried can be lower, as the film itself can trap further carriers. A bond is any contact within 0.45 Å of the covalent radii's sum that no third atom bridges at over 80°. Formation energies have the Fermi level at the method's own valence edge, and exchange atoms with hcp Zn and ω-Zr. They leave out what the glass itself gained, where undoing the defect shows a gain. If the Zn held all the change, its formal valence would be the charge plus 4. An atom's spin or share is that in its Voronoi cell.", "charges_tried": ["0", "−1", "−2"], "site": "5 of 6", "place_angstrom": [3.29, 3.73, 0.51], "bonds_of_the_Zr_that_was_there_in_r2scan": "O at 2.01, O at 2.05, O at 2.05, O at 2.11, O at 2.15, O at 2.28 Å", "the_host_cells_atoms_by_number_of_bonds_in_r2scan": {"O": {"2": 2, "3": 42, "4": 27, "5": 1}, "Zr": {"5": 1, "6": 13, "7": 16, "8": 6}}, "structure_before_relaxing_made_from_the_r2scan_host": {"lattice_angstrom": [[11.204, 0.225, 0.148], [0.222, 10.818, -0.21], [0.147, -0.21, 11.094]], "positions_angstrom": {"O1": [10.89, 10.2, 6.5], "O2": [0.36, 4.47, 8.98], "O3": [2.7, 1.7, 4.26], "O4": [1.97, 10.28, 7.81], "O5": [10.08, 2.82, 10.54], "O6": [5.48, 2.83, 4.78], "O7": [5.04, 0.45, 3.21], "O8": [6.17, 8.89, 4.09], "O9": [1.92, 9.09, 10.5], "O10": [4.14, 3.15, 9.76], "O11": [0.84, 1.11, 2.37], "O12": [7.77, 1.85, 2.73], "O13": [2.63, 1.55, 0.39], "O14": [1.19, 3.8, 0.32], "O15": [4.67, 7.08, 9.78], "O16": [3.24, 2.9, 6.46], "O17": [1.28, 7.68, 4.29], "O18": [2.52, 5.21, 7.84], "O19": [7.47, 0.06, 6.06], "O20": [2.7, 5.44, 1.47], "O21": [10.28, 1.81, 4.56], "O22": [6.87, 7.38, 0.7], "O23": [0.3, 4.13, 6.04], "O24": [10.19, 2.56, 7.76], "O25": [10.8, 9.93, 1.43], "O26": [4.38, 7.54, 1.71], "O27": [7.12, 6.85, 3.22], "O28": [11.03, 7.25, 10.78], "O29": [4.79, 0.23, 5.97], "O30": [9.69, 4.94, 4.52], "O31": [9.7, 10.87, 9.05], "O32": [9.7, 5.46, 0.85], "O33": [10.07, 2.91, 2.05], "O34": [9.14, 7.84, 1.9], "O35": [2.51, 10.11, 5.38], "O36": [2.15, 5.13, 4.26], "O37": [9.0, 8.88, 10.55], "O38": [9.23, 0.97, 0.76], "O39": [6.36, 2.26, 7.9], "O40": [8.51, 8.19, 6.68], "O41": [6.8, 10.05, 9.03], "O42": [8.43, 10.26, 3.4], "O43": [9.81, 7.74, 4.38], "O44": [4.18, 0.34, 8.48], "O45": [7.2, 5.64, 5.64], "O46": [0.42, 6.78, 6.59], "O47": [3.89, 7.79, 4.62], "O48": [4.35, 9.53, 10.66], "O49": [1.83, 1.82, 8.64], "O50": [10.95, 10.18, 3.94], "O51": [1.6, 7.66, 1.62], "O52": [2.91, 10.03, 2.82], "O53": [8.48, 4.42, 7.31], "O54": [7.82, 2.66, 5.45], "O55": [4.72, 5.53, 3.45], "O56": [4.66, 5.13, 5.95], "O57": [5.74, 7.42, 6.9], "O58": [7.32, 7.23, 9.29], "O59": [0.99, 1.46, 6.32], "O60": [2.79, 7.69, 7.61], "O61": [0.53, 0.34, 10.2], "O62": [7.14, 1.96, 10.75], "O63": [0.31, 8.46, 8.47], "O64": [6.81, 9.99, 0.74], "O65": [9.6, 6.25, 8.82], "O66": [7.54, 4.67, 2.09], "O67": [2.15, 6.25, 10.26], "O68": [5.98, 4.94, 8.21], "O69": [3.77, 3.03, 2.38], "O70": [11.19, 6.23, 2.79], "O71": [7.97, 4.44, 10.28], "O72": [5.27, 4.54, 0.44], "Zr73": [6.42, 3.89, 6.37], "Zr74": [3.07, 7.94, 0.08], "Zr75": [6.74, 1.24, 4.27], "Zr76": [5.82, 5.89, 1.76], "Zr77": [6.13, 8.51, 10.31], "Zr78": [9.62, 4.12, 9.04], "Zr79": [8.42, 3.24, 0.89], "Zr80": [3.2, 1.03, 2.34], "Zr81": [0.26, 2.06, 0.53], "Zr82": [7.96, 0.06, 10.62], "Zr83": [11.11, 0.8, 8.26], "Zr84": [11.08, 8.49, 2.81], "Zr85": [0.84, 6.49, 8.65], "Zr86": [8.92, 6.85, 10.73], "Zr87": [10.99, 9.47, 10.43], "Zr88": [6.07, 3.49, 9.68], "Zr89": [9.68, 0.8, 2.75], "Zr90": [4.27, 6.28, 7.85], "Zr91": [3.67, 3.69, 4.51], "Zr92": [6.09, 0.3, 7.6], "Zr93": [0.67, 5.75, 0.69], "Zr94": [7.34, 8.83, 2.36], "Zr95": [0.93, 0.61, 4.47], "Zr96": [1.55, 3.49, 7.53], "Zr97": [9.26, 9.5, 5.44], "Zr98": [7.84, 6.55, 7.5], "Zr99": [2.96, 0.88, 6.88], "Zr100": [2.69, -0.08, 9.9], "Zr101": [9.7, 3.31, 5.79], "Zr102": [1.42, 8.63, 6.53], "Zr103": [9.01, 5.92, 2.86], "Zr104": [5.75, 6.85, 4.9], "Zr105": [2.85, 6.77, 3.14], "Zr106": [4.32, 9.78, 4.24], "Zr107": [0.25, 5.83, 4.84], "Zn108": [3.29, 3.73, 0.51]}}, "gap_in_hse06_ev": 5.26, "gap_in_r2scan_ev": 4.09, "levels": [{"charges": "0/−1", "above_valence_edge_in_hse06_ev": 2.02, "below_conduction_edge_in_hse06_ev": 3.24, "above_valence_edge_in_r2scan_ev": 0.96, "notes_on_hse06": ["Here the spin changes on the atoms beside the Zn, and hardly on the Zn itself."]}, {"charges": "−1/−2", "above_valence_edge_in_hse06_ev": 1.31, "below_conduction_edge_in_hse06_ev": 3.94, "above_valence_edge_in_r2scan_ev": 0.63, "notes_on_hse06": ["Here the spin changes on the atoms beside the Zn, and hardly on the Zn itself."]}, {"charges": "0/−2", "above_valence_edge_in_hse06_ev": 1.67, "below_conduction_edge_in_hse06_ev": 3.59, "above_valence_edge_in_r2scan_ev": 0.79}], "vertical_levels": [{"from_charge": "−1", "to_charge": "−2", "above_valence_edge_in_hse06_ev": 3.49, "below_conduction_edge_in_hse06_ev": 1.77}], "states_in_hse06": [{"charge": "0", "unpaired_electrons": 0, "carriers": "on or beside the defect", "lowest_of_the_charges_tried_at_fermi_levels": "below 1.67 eV", "formation_energy_in_r2scan_ev": 9.03, "bonds_of_the_added_Zn": "O at 1.91, O at 1.93, O at 1.95, O at 1.96 Å", "new_bonds_between_anions": ["O10–O72 at 1.46 Å"], "other_minima": [{"uncorrected_energy_over_this_in_hse06_ev": 0.22, "unpaired_electrons": 0}, {"uncorrected_energy_over_this_in_hse06_ev": 0.77, "unpaired_electrons": 2}], "unpaired_electrons_tried_in_either_method": [0, 2], "starts": {"HSE06": 4, "r²SCAN": 25}, "largest_force_ev_per_angstrom": 0.036, "relaxed_positions_of_atoms_that_moved_over_0.15_angstrom": {"O10": [4.55, 3.67, 10.58], "O11": [0.68, 1.1, 2.35], "O13": [2.56, 1.41, 0.42], "O14": [1.19, 3.9, 0.65], "O18": [2.61, 5.11, 7.92], "O20": [3.54, 5.84, 1.34], "O26": [4.51, 7.93, 1.95], "O51": [1.59, 7.49, 1.68], "O52": [2.84, 10.24, 2.89], "O55": [4.76, 5.62, 3.57], "O69": [3.8, 3.14, 2.51], "O72": [5.5, 4.37, 0.31], "Zr74": [3.12, 7.84, 0.19], "Zr76": [5.62, 5.96, 1.73], "Zr80": [3.3, 1.18, 2.34], "Zr85": [1.02, 6.5, 8.67], "Zr88": [6.33, 3.43, 9.59], "Zr93": [0.49, 5.78, 0.68], "Zn108": [3.08, 3.99, 0.94]}}, {"charge": "−1", "unpaired_electrons": 1, "carriers": "on or beside the defect", "formation_energy_in_r2scan_ev": 9.98, "correction_included_in_hse06_ev": 0.21, "bonds_of_the_added_Zn": "O at 1.95, O at 1.98, O at 2.01, O at 2.03, O at 2.23 Å", "atoms_with_most_spin": [{"atom": "O10", "spin": 0.71, "from_the_added_atom_angstrom": 2.0, "bonds": "Zn at 1.95, Zr at 2.04 Å"}, {"atom": "O72", "spin": 0.28, "from_the_added_atom_angstrom": 2.2, "bonds": "Zr at 2.00, Zr at 2.01, Zn at 2.23 Å"}], "other_minima": [{"uncorrected_energy_over_this_in_hse06_ev": -0.07, "unpaired_electrons": 1, "carriers": "some trapped elsewhere in the film"}, {"uncorrected_energy_over_this_in_hse06_ev": 0.1, "unpaired_electrons": 1}], "unpaired_electrons_tried_in_either_method": [1], "starts": {"HSE06": 3, "r²SCAN": 19}, "largest_force_ev_per_angstrom": 0.015, "relaxed_positions_of_atoms_that_moved_over_0.15_angstrom": {"O10": [4.2, 3.3, 10.04], "O13": [2.55, 1.37, 0.43], "O14": [1.28, 3.89, 0.64], "O20": [3.47, 5.85, 1.34], "O26": [4.53, 7.91, 1.91], "O52": [2.85, 10.24, 2.89], "O69": [3.77, 3.15, 2.47], "O72": [5.47, 4.46, 0.34], "Zr74": [3.12, 7.83, 0.18], "Zr76": [5.63, 5.93, 1.7], "Zr80": [3.3, 1.2, 2.34], "Zn108": [3.32, 3.98, 0.69]}}, {"charge": "−2", "unpaired_electrons": 0, "lowest_of_the_charges_tried_at_fermi_levels": "above 1.67 eV", "formation_energy_in_r2scan_ev": 10.61, "correction_included_in_hse06_ev": 0.49, "bonds_of_the_added_Zn": "O at 1.92, O at 2.02, O at 2.09, O at 2.16, O at 2.32 Å", "other_minima": [{"uncorrected_energy_over_this_in_hse06_ev": 0.3, "unpaired_electrons": 0}, {"uncorrected_energy_over_this_in_hse06_ev": 0.38, "unpaired_electrons": 0}], "unpaired_electrons_tried_in_either_method": [0], "starts": {"HSE06": 3, "r²SCAN": 12}, "largest_force_ev_per_angstrom": 0.036, "relaxed_positions_of_atoms_that_moved_over_0.15_angstrom": {"O3": [2.43, 2.2, 3.98], "O6": [5.49, 2.76, 4.95], "O10": [4.23, 4.23, 9.3], "O11": [0.52, 1.07, 2.2], "O14": [1.39, 3.98, 0.6], "O18": [2.41, 5.19, 7.68], "O20": [3.69, 6.07, 1.33], "O22": [6.6, 7.31, 0.78], "O26": [4.0, 8.42, 2.26], "O47": [3.82, 7.86, 4.86], "O51": [1.51, 7.45, 1.65], "O52": [2.8, 10.65, 2.87], "O55": [4.75, 5.72, 3.65], "O56": [4.68, 5.06, 6.1], "O57": [5.72, 7.32, 7.06], "O60": [2.73, 7.57, 7.73], "O68": [6.28, 5.01, 8.17], "O69": [4.23, 3.32, 2.65], "O72": [5.44, 4.28, 0.41], "Zr74": [3.11, 7.97, 0.28], "Zr76": [5.73, 5.61, 1.81], "Zr80": [3.49, 1.53, 2.33], "Zr81": [0.38, 2.2, 0.54], "Zr90": [4.28, 5.98, 8.03], "Zr93": [0.47, 5.78, 0.69], "Zr95": [1.03, 0.69, 4.3], "Zr104": [5.74, 6.97, 5.05], "Zr105": [2.95, 6.88, 3.24], "Zr106": [4.2, 9.75, 4.01], "Zn108": [3.22, 4.71, -0.1]}}]}